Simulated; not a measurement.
{"formula": "BaSr2CaRh", "space_group": "P4/mmm", "property": "Bader charges", "method": {"name": "r²SCAN, with Bader's analysis of the density", "program": "our DFT code", "known_error": "In our tests on over 100 crystals, our DFT code's and VASP's mean charges of an element differed by 0.01 e in the median, and by about 0.3 e at most, in perchlorates, where our DFT code's match a calculation with all the electrons."}, "notes": ["A Bader charge is not an oxidation state: in a salt it's usually smaller, and in an alloy it also counts how the atoms share the space.", "Our own script averages the atoms' charges, and gives any maximum of the density on a bond between two like atoms of a non-metal or metalloid to those atoms.", "Electrons between the atoms, as in an electride, count as an atom's unless the density has a maximum there.", "The remaining notes are on the crystal's structure and ground state.", "r²SCAN can give a metal moments that are too large, or that the real one lacks, and can choose the wrong order."], "caution": "The crystal's structure or ground state is in some doubt; see the notes after the results.", "structure": {"cell": {"a": 6.008, "c": 5.765}, "sites": [["Ba", "1a", 0, 0, 0], ["Sr", "2e", 0, 0.5, 0.5], ["Ca", "1c", 0.5, 0.5, 0], ["Rh", "1d", 0.5, 0.5, 0.5]], "relaxed_in": "r²SCAN", "starting_structure": "a calculated one from the Alexandria database"}, "values": {"mean_charges_e": {"Ba": 0.47, "Sr": 0.99, "Ca": 0.93, "Rh": -3.24}, "mean_basin_volumes_Å3": {"Ba": 50.8, "Sr": 29.2, "Ca": 26.4, "Rh": 69.1}, "electrons_outside_the_atoms_per_formula_unit": 0.14}, "ground_state": {"method": "r²SCAN", "program": "our DFT code", "energy_above_hull_meV_per_atom": 61, "magnetic_order": "ferromagnetic", "kind_of_order_is_decided_in_this_method": false}, "notes_on_the_results": {"notes": ["The density has maxima away from the nuclei, whose 0.14 electrons per formula unit belong to no atom.", "The remaining notes are on the crystal's structure and ground state.", "The magnetic order is undecided, since the lowest states are too close to rank with confidence."]}, "run_times": {"this_property": ["Our DFT code, r²SCAN single point with Bader charges, 2 runs (5 atoms, 512 k-points, spin-polarised): 78 s to 1.7 min each on 4 vCPUs (AMD EPYC)."]}}